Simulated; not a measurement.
{"formula": "Cs4UO2(CO3)3", "space_group": "C2/c", "property": "band gap", "method": {"name": "HSE06, without phonons or spin–orbit coupling, but for the values that name the coupling", "program": "dft"}, "notes": ["The change that spin–orbit coupling makes to the gap is from HSE06 made self-consistent with it.", "Coordinates of k are in the reciprocal axes of the conventional cell."], "values": {"band_gap_eV": 4.18, "gap_type": "direct", "valence_top_at": "zone-boundary point k = (0.5, 0.5, 0)", "conduction_bottom_at": "zone-boundary point k = (0.5, 0.5, 0)", "least_direct_gap_eV": 4.18, "band_gap_with_spin_orbit_eV": 3.99, "least_direct_gap_with_spin_orbit_eV": 3.99}, "structure": {"cell": {"a": 11.592, "b": 9.636, "c": 12.979, "beta": 93.67}, "sites": [["Cs", "8f", 0.1073, 0.1727, 0.0394], ["Cs", "8f", 0.1855, 0.3325, 0.3461], ["U", "4e", 0, 0.685, 0.25], ["C", "4e", 0, 0.9847, 0.25], ["C", "8f", 0.1151, 0.4609, 0.5933], ["O", "4e", 0, 0.115, 0.25], ["O", "8f", 0.038, 0.0888, 0.6747], ["O", "8f", 0.0579, 0.4742, 0.1622], ["O", "8f", 0.0923, 0.3282, 0.5865], ["O", "8f", 0.1435, 0.3152, 0.8158], ["O", "8f", 0.1877, 0.4808, 0.0407]], "relaxed_in": "r²SCAN", "starting_structure": "a calculated one from the Materials Project"}, "ground_state": {"method": "r²SCAN", "program": "dft", "energy_above_hull_meV_per_atom": 0, "band_gap_eV": 2.51, "band_gap_with_spin_orbit_eV": 2.32, "magnetic_order": "none"}, "notes_on_the_results": {"notes": ["The conduction bands are as low at the zone-boundary point k = (1, 0, 0), to within 0.01 eV.", "A uranyl group also absorbs light from about 2.5 eV (Skrodzki et al., 2018, Sci. Rep. 8, 11629), by an excitation within the group, which a band gap leaves out."]}, "run_times": {"this_property": ["HSE06 single point with band energies (38 atoms, 16 k-points, bands at 5 k-points): 4.3 min on 32 vCPUs (AMD EPYC).", "HSE06 single point with band energies (38 atoms, 9 k-points, bands at 3 k-points): 4.6 min on 16 vCPUs (AMD EPYC).", "HSE06+SOC single point with band energies (38 atoms, 9 k-points, bands at 3 k-points): 2.1 h on 8 vCPUs (AMD EPYC).", "Together these used 20 vCPU-hours."]}}